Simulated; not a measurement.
{"formula": "K3TmSc2O6", "space_group": "C2/m", "property": "refractive index and optical absorption", "method": {"name": "r²SCAN by independent particles, moved to HSE06's gap, without excitons, local fields, phonons or spin–orbit coupling", "program": "our DFT code", "known_error": "We have no test with 4f electrons held in the core, and in our tests on 54 other crystals with direct gaps over 1.2 eV, it missed the refractive index measured below the gap by 3% on average."}, "notes": ["The 4f electrons of Tm are held in the core, so every transition from or to them is missing, and the real crystal can absorb light below these onsets.", "Coordinates of k are in the reciprocal axes of the conventional cell.", "The remaining notes are on the crystal's structure and ground state.", "Tm is calculated as trivalent, with its 4f electrons held in the core, so their moment and levels are left out. Its PAW file is pslibrary's, regenerated with an added f projector that was set by agreement with VASP.", "Tm's empty 4f level may really lie below the conduction band, and narrow the gap.", "The gap in r²SCAN is usually too narrow, unless a real 4f level lies inside it."], "values": {"refractive_index_at_long_wavelengths": 1.83, "electronic_permittivity": 3.36, "refractive_index_at_589_nm": 1.86, "refractive_index_at_589_nm_by_polarisation": {"perpendicular to the ab plane": 1.81, "along a": 1.89, "along b": 1.89}, "birefringence_at_long_wavelengths": 0.075, "birefringence_at_589_nm": 0.081, "abbe_number": 42, "onset_of_direct_absorption_at_1_per_μm_eV": 5.86, "onset_above_band_gap_eV": 0.41, "onset_of_direct_absorption_at_10_per_μm_eV": 6.0, "direct_absorption_at_589_nm_per_μm": 0, "efficiency_of_an_ideal_solar_cell_0.5_μm_thick_by_direct_absorption_percent": 0.0}, "structure": {"cell": {"a": 5.667, "b": 9.815, "c": 6.414, "beta": 107.12}, "sites": [["K", "2a", 0, 0, 0], ["K", "4g", 0, 0.3324, 0], ["Tm", "2d", 0, 0.5, 0.5], ["Sc", "4h", 0, 0.1666, 0.5], ["O", "4i", 0.2162, 0, 0.6798], ["O", "8j", 0.2317, 0.3282, 0.6797]], "relaxed_in": "r²SCAN", "starting_structure": "a calculated one from the Alexandria database"}, "ground_state": {"method": "r²SCAN", "program": "our DFT code", "energy_above_hull_meV_per_atom": 7, "magnetic_order_without_4f_moments": "none"}, "notes_on_the_results": {"notes": ["Every transition is moved up by 1.17 eV, which makes the least direct gap 5.62 eV, as in HSE06. The band gap in HSE06 is 5.44 eV, and without phonons nothing is absorbed between the two.", "The transition across r²SCAN's least direct gap, at the zone-boundary point k = (0.5, 0.5, −0.5), is weak: its Kane energy 2|p|²/m is 0.03 eV, as a mean over polarisations. The first transition at that point whose mean Kane energy is 1 eV or more lies 0.25 eV higher.", "The polarisations' onsets lie close together: their spread, from where one reaches 1 per μm to where all do, is 0.03 eV.", "Up to 13 eV, the mean ε₂, smoothed by 0.1 eV, has peaks of 4.5 at 6.9 eV and 6.3 at 9.6 eV.", "The onsets share the error of HSE06's gap. In our tests on crystals other than halides to which it gave 4 to 6 eV, HSE06 missed 14 measured band gaps by 0.4 eV on average, nearly always too narrow, and 28 edges of absorption by as much, either way."]}, "run_times": {"this_property": ["Our DFT code, HSE06 single point with band energies (12 atoms, 30 k-points, bands at 6 k-points): 57 s on 16 vCPUs (Intel Xeon).", "Our DFT code, r²SCAN single point with independent-particle optics (12 atoms, 100 k-points, 100 bands, k·p interpolation between the k-points): 1.7 min on 4 vCPUs (Intel Xeon).", "Our DFT code, r²SCAN single point with independent-particle optics (12 atoms, 100 k-points, 1 k-point for the optics, 37 empty bands): 21 s on 4 vCPUs (Intel Xeon).", "Together these used 23 vCPU-minutes."]}}